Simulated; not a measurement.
{"formula": "YAuGa", "space_group": "P6_3/mmc", "property": "optical response and colour of a metal", "method": {"name": "r²SCAN", "program": "dft", "known_error": "In our tests on 21 metals, its reflectance near 633 nm missed the measured one by 4 percentage points in the median, but by 19 to 28 in copper, TiN and AuAl₂, and in an earlier test by 38 in VN."}, "notes": ["The spectrum is that of independent particles, without local fields or spin–orbit coupling. The free electrons' damping isn't calculated, but taken as 0.1 eV. The transitions between bands are smeared by 0.1 eV, and their lifetimes, which would smooth peaks and dips, are left out.", "A reflectance is a flat surface's at normal incidence, and the colour is that of its mirror reflection in daylight. They and ε are means over polarisations. The film is free-standing and has that mean ε, and the sunlight is AM1.5G. The sphere is far smaller than the wavelength, and a value for a range is a mean over photon energy.", "r²SCAN puts the filled d bands of Au too high, so any transitions from them begin too low, in a true metal by some tenths of an eV.", "The lowest plasmon is taken as the first energy at which ε₁ rises through zero with an ε₂ under 2, or under 5 if that zero is sharp. The strongest peak of energy loss can lie far higher. Over 8 eV ε₁ often grazes zero, so the plasmon can be many eV wide, and another zero could have counted. Its energy hasn't been tested against measurement."], "caution": "The crystal's structure or ground state is in some doubt; see the notes after the results.", "structure": {"cell": {"a": 4.486, "c": 7.164}, "sites": [["Y", "2a", 0, 0, 0], ["Au", "2c", "1/3", "2/3", 0.25], ["Ga", "2d", "1/3", "2/3", 0.75]], "relaxed_in": "r²SCAN", "starting_structure": "a calculated one from the Alexandria database"}, "values": {"unscreened_plasma_energy_of_free_electrons_eV": 5.34, "least_unscreened_plasma_energy_over_polarisations_eV": 4.41, "polarisation_of_plasmon_and_onset": "along c", "lowest_plasmon_eV": 12.74, "interband_onset_eV": null, "reflectance_percent": {"450 nm": 36, "550 nm": 49, "633 nm": 56, "650 nm": 55}, "permittivity_at_633_nm": {"ε1": -3.9, "ε2": 16}, "interband_ε2": {"0.5 eV": 18, "0.75 eV": 19, "1 eV": 16, "1.25 eV": 20, "1.5 eV": 12, "2 eV": 15, "3 eV": 7.6, "5 eV": 8.5}, "plasmonic_quality_−ε1/ε2_at_633_nm": 0.24, "colour_CIELAB": {"L*": 76, "a*": 0, "b*": 14, "C*": 14}, "sunlight_absorbed_by_an_opaque_piece_percent": 42, "daylight_through_a_10_nm_film_percent": 36, "width_of_hyperbolic_range_eV": 0.0, "absorption_of_a_small_sphere_in_water_um2_per_um3": {"400 to 700 nm": 24, "700 to 1350 nm": 6.7}, "mean_interband_ε2_from_800_to_2500_nm": 17}, "ground_state": {"method": "r²SCAN", "program": "dft", "energy_above_hull_meV_per_atom": 36, "magnetic_order": "none"}, "notes_on_the_results": {"notes": ["The free electrons' plasma energy is 5.34 eV (4.4 across c and 6.8 along c). The plasmon is given for light polarised along c, where the crystal conducts best. That polarisation's ε₁ first rises through zero at 2.63 eV, but with an ε₂ of 7.4 that is too damped to count as a plasmon. The lowest zero that is sharp, or has little loss, is the plasmon at 12.74 eV.", "Up to 8 eV, the mean ε₂ of the transitions between bands has local peaks of 22 at 1.2 eV and 11 at 4.4 eV. For light polarised along c, the ε₂ of the transitions between bands is already over 1 at 0.3 eV, the lowest energy that is looked at, so no onset is given. A clear window, in which it stays under 1 just above the plasmon, is looked for only where the plasmon lies under 5 eV.", "At 633 nm, depending on the polarisation, it reflects 58% across c and 53% along c, a contrast of 5 points.", "Between 0.5 and 5 eV, a small sphere of it in water absorbs with its most prominent peak at 2.67 eV, where its cross-section for each volume is 31 μm² per μm³ and ε is −0.68 + 7.9i for the polarisation that absorbs most. By 5 eV that cross-section has risen further, to 54. The sphere's plasmon needs ε₁ near −3.5 and a small ε₂.", "From 3.71 eV to 4.45 eV, ε₁ is negative for one polarisation and positive for another, and that is the widest of several such stretches. But to count as hyperbolic it has to be larger in size than ε₂ in both, and no such range is 0.05 eV wide. Within that stretch it comes nearest at 4.12 eV, where ε is 4.3 + 11i across c and −0.66 + 6.8i along c.", "The remaining notes are on the crystal's structure and ground state.", "The crystal lies 36 meV per atom above another structure of this formula, one built by analogy with a form of CeAgGa, in space group Imm2."]}, "run_times": {"this_property": ["r²SCAN single point with independent-particle optics (6 atoms, 600 k-points, 91 bands, k·p interpolation between the k-points): 43 s on 4 vCPUs (AMD EPYC)."]}}